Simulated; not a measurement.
{"formula": "Zr2Pd5Pt5", "space_group": "C2/m", "property": "orbital make-up of the electronic states", "method": {"name": "r²SCAN, with Löwdin's projections of the states", "program": "our DFT code", "known_error": "In our tests on 61 crystals, our DFT code and VASP agreed within 0.05 eV on a centre and 1 point on a share nine times in ten, but another choice of orbitals often changes a share by 10 to 60% of itself, and typically moves a centre by 0.1 eV, or by 0.3 for an early metal's d and 0.7 for a metal's p."}, "notes": ["Our DFT code projects the states on free atoms' orbitals, made orthogonal by Löwdin's method, and our own script averages over energy, so counts and shares are approximate.", "A shell's centre is the mean energy of the middle 80% of its filled states, over all its element's atoms, and its marks are the means around their 10% and 90% points. Its count includes its share of the bonds, so a formally empty shell has one too.", "Energies are from the Fermi level, and states are counted down to −12 eV, or −17 for Zr 4d. A shell may have gaps between its marks, so its centre is a mean and needn't be a level. Weight in a distant band can pull a mark far out, and the centre too.", "Densities of states are of both spins, and are converged to about 5%, except beside narrow peaks and in dips. Those at the Fermi level are averaged over about 0.1 eV, so beside a steep edge they take in its tail.", "The rest of the states lies in shells that aren't named, such as most elements' outer s, or in no orbital, as between the atoms. Most metals' empty p shells aren't projected on, so their neighbours' counts and shares take in part of that weight.", "These states are calculated without spin–orbit coupling, which would split Pt 5d."], "values": {"filled_shells": {"Zr 4d": {"electrons_per_atom": 2.8, "centre_eV": -3.36, "lower_mark_eV": -5.6, "upper_mark_eV": -0.9}, "Pd 4d": {"electrons_per_atom": 9.3, "centre_eV": -2.84, "lower_mark_eV": -5.0, "upper_mark_eV": -0.9}, "Pt 5d": {"electrons_per_atom": 9.0, "centre_eV": -3.2, "lower_mark_eV": -5.2, "upper_mark_eV": -0.9}}, "states_at_the_fermi_level_per_eV_per_atom": 0.58, "mean_states_per_eV_per_atom_in_ranges_from_the_fermi_level": {"−1.5 to 0 eV": 1.16, "−0.3 to 0 eV": 0.8, "0 to 0.3 eV": 0.42, "0 to 1.5 eV": 0.38}, "shares_at_the_fermi_level_percent": {"Pd 4d": 40, "Pt 5d": 39, "Zr 4d": 7, "the rest": 14}, "states_at_the_fermi_level_per_eV_per_atom_of_its_element": {"Zr 4d": 0.25, "Pd 4d": 0.56, "Pt 5d": 0.55}}, "structure": {"cell": {"a": 11.887, "b": 3.966, "c": 8.944, "beta": 115.59}, "sites": [["Zr", "4i", 0.0841, 0, 0.7527], ["Pd", "2a", 0, 0, 0], ["Pd", "4i", 0.168, 0, 0.5007], ["Pd", "4i", 0.2531, 0, 0.2528], ["Pt", "2d", 0, 0.5, 0.5], ["Pt", "4i", 0.334, 0, 0.996], ["Pt", "4i", 0.4177, 0, 0.7473]], "relaxed_in": "r²SCAN", "starting_structure": "a calculated one from the Alexandria database"}, "ground_state": {"method": "r²SCAN", "program": "our DFT code", "energy_above_hull_meV_per_atom": 18, "magnetic_order": "none"}, "notes_on_the_results": {"notes": ["Within 1.5 eV of the Fermi level the density of states, per eV and atom and averaged over about 0.1 eV, is highest (1.52) at the lower end of that range. Within 1.5 eV of the Fermi level it is lowest (0.26) at +0.65 eV."]}, "run_times": {"this_property": ["Our DFT code, r²SCAN single point with density of states (12 atoms, 10×10×10 k-mesh, 18×18×18 k-mesh for the density of states): 3.0 min on 16 vCPUs (AMD EPYC)."]}}